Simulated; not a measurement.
{"step": "acac* → CH3C(O)CHC(CH2)O* + H*", "abbreviations": {"acac": "acetylacetonate, C5H7O2"}, "face": "Rh(100)", "about": "Part of a network of reactions for the thermal atomic layer deposition of Rh on itself. The slab was cut from the crystal at rev-vdW-DF2's lattice (a = 3.811 Å), and is 7.6 Å thick, with its lowest 60% of atoms held. In rev-vdW-DF2 its surface energy is 14% above that of the lowest face that was tried, (111). In rev-vdW-DF2's tests of this slab with Cl, CO and an adatom, a finer k-mesh than the energies' moved an energy of adsorption by up to 0.01 eV (0.6%), a wider cell (where the site was the same) by 0.007 eV (0.4%), and more held layers by 0.02 eV (1.1%), where the percentages are of those energies' mean size.", "method": "Plane-wave PAW DFT in our DFT code. rev-vdW-DF2 made the structures and vibrations, from starts that learned potentials proposed, and r²SCAN+rVV10, optB88-vdW and RPBE are single points on those structures. optB88-vdW is close kin to rev-vdW-DF2, so their agreement shows little, and RPBE has no dispersion, so it binds large fragments too weakly. A star marks what is adsorbed. Each fragment is alone in its cell on a clean face, where a film that grows is crowded and rough. Energies are electronic, with no zero-point energy unless they say so. The slab is Rh80, with its lowest 48 atoms held, in a cell of 1.16 nm² by 25 Å, with a dipole correction. Its k-mesh is 2×2 shifted for structures and 3×3 for energies, which are extrapolated from a Gaussian smearing of 0.2 eV. Each energy had a search for lower electronic states. rev-vdW-DF2's also tested for a magnet, and the other methods have spin only where it found one. Wavenumbers are with the slab held still, so by the reduced mass the stretch of a bond to one of its atoms is too low, by up to about half where that atom is much the lighter. Reactants and products are each at their lowest found, and apart, from runs that aren't among those timed here. Atoms count as bonded within 1.22 times the sum of their covalent radii plus 0.1 Å, and hollows of different stacking aren't told apart.", "search": "The learned potential PET-MAD began 18 scans and 40 guesses with the bonds half made, and refined the lowest, which it also tried at 24 other places. Another learned potential climbed from 32 copies of the lowest tops. DFT tried 4 of the lowest paths, and a lower one may exist. Moves between sites and conformers are taken to be faster than the step. One calculator jumped between all these structures, which is the likely cause of any warning on its trajectory's energy.", "known_errors": ["Against 15 barriers of small molecules on Ru, Rh, Ir and NiAl, derived from measurements (three are those of functionals that match molecular beams, one of them RPBE), the mean absolute error was 0.41 eV (46% of the mean size) in rev-vdW-DF2, 0.50 (55%) in r²SCAN+rVV10, 0.35 (39%) in optB88-vdW and 0.16 (18%) in RPBE. On average rev-vdW-DF2 put the 7 from the gas 0.56 eV (77%) too low, the 5 splittings on the surface 0.29 eV (31%) too low and the 3 recombinations 0.28 eV (22%) too high. In rev-vdW-DF2, 29 differences between them of over 0.2 eV (0.87 on average) were 58% off, and 86% had the right sign. So rev-vdW-DF2 missed our pass mark (0.2 eV and 25%, with differences under 50% off and 85% right in sign). RPBE met it. Trends between faces are barely tested. No measured case had a halogen, a precursor or a large ligand, or was on Mo or a silicide.", "A random 162 steps were searched again on PET-MAD alone, about three times as hard and from another seed. In rev-vdW-DF2 its top was over 0.1 eV lower (about 14% of a typical barrier) in 24, and that much higher in 11. Only 10 of the lower ones were converged saddles that lead to the products, and those were at most 0.5 eV lower.", "As a test of the program alone, VASP made r²SCAN+rVV10 single points on the same structures for 1099 steps of smaller fragments without spin. Its barriers differed from our DFT code's by a mean 0.004 eV (0.6% of their mean size), and by at most 0.03."], "outcome": "The top is a saddle that was converged on DFT's forces, with a negative curvature along its mode. DFT relaxations from its two sides gave the structures before and after it. Those could stop at 0.05 eV/Å, so either may be a shelf and no true minimum.", "top_above_the_reactants_eV": {"rev-vdW-DF2": 0.29, "r²SCAN+rVV10": 0.18, "optB88-vdW": 0.39, "RPBE": 0.65, "range": "0.47 eV, 125% of their mean size (0.21 eV without RPBE)"}, "reaction_energy_eV": {"rev-vdW-DF2": -0.43, "r²SCAN+rVV10": -0.61, "optB88-vdW": -0.36, "RPBE": -0.03, "range": "0.58 eV, 162% of their mean size (0.25 eV without RPBE)", "signs": "too near zero to tell"}, "rates": {"about": "By transition-state theory, at kT/h over the highest in free energy of the top and the two sides, with no tunnelling, diffusion or count of equivalent paths. Where two fragments meet, a constant is per site, and is to be multiplied by both coverages. The adsorbate's atoms vibrate harmonically on a rigid slab, with imaginary modes and those under 50 cm⁻¹ raised to that, which understates the entropy of what is loosely bound.", "°C": [200, 300, 400], "forward": {"rev-vdW-DF2_zero_point_change_to_the_top_eV": -0.12, "rev-vdW-DF2_prefactor_over_the_top_at_300_°C_per_s": "7.0e+11", "log10_rate_constant_per_s": {"rev-vdW-DF2": [10.0, 10.4, 10.6], "r²SCAN+rVV10": [11.2, 11.3, 11.4], "optB88-vdW": [9.0, 9.5, 9.8], "RPBE": [6.2, 7.2, 7.9], "range": [5.0, 4.1, 3.5], "range_without_RPBE": [2.2, 1.8, 1.6]}}, "backward": {"rev-vdW-DF2_zero_point_change_to_the_top_eV": -0.01, "rev-vdW-DF2_prefactor_over_the_top_at_300_°C_per_s": "8.1e+12", "log10_rate_constant_per_s": {"rev-vdW-DF2": [5.2, 6.6, 7.6], "r²SCAN+rVV10": [4.5, 6.0, 7.0], "optB88-vdW": [4.9, 6.3, 7.3], "RPBE": [5.7, 7.0, 7.9], "range": [1.2, 1.0, 0.9], "range_without_RPBE": [0.7, 0.6, 0.6]}}}, "in_rev-vdW-DF2": {"apart": {"acac*": "C to 1 Rh (×2); O to 1 Rh (×2); C to 2 Rh", "CH3C(O)CHC(CH2)O*": "C to 1 Rh (×3); O to 2 Rh (×2)", "H*": "H to 2 Rh"}, "along_the_path": {"before": {"eV_against_the_top_on_the_structures_mesh": -0.21, "parting_C1–H3_Å": 1.11, "bonded": "C to 1 Rh (×3); O to 2 Rh (×2)"}, "top": {"eV_against_the_top_on_the_structures_mesh": 0.0, "parting_C1–H3_Å": 1.43, "bonded": "C to 1 Rh (×4); H to 1 Rh; O to 2 Rh (×2)"}, "after": {"eV_against_the_top_on_the_structures_mesh": -0.62, "parting_C1–H3_Å": 2.77, "bonded": "C to 1 Rh (×3); H to 2 Rh; O to 2 Rh (×2)"}}, "at_the_top": {"bonds_to_the_slab_Å": {"C1–Rh(s)": [2.24], "H3–Rh(s)": [1.67], "C5–Rh(s)": [2.4], "O6–Rh(s)": [2.06, 2.21], "C7–Rh(s)": [2.09], "C9–Rh(s)": [2.17], "O14–Rh(s)": [2.13, 2.13]}, "own_bonds_Å": {"C1–C5": 1.46, "C5–O6": 1.35, "C5–C7": 1.46, "C7–C9": 1.51, "C9–C10": 1.52, "C9–O14": 1.38}, "bader_charge_e": -0.85, "bader_charges_e": {"C1": -0.08, "C5": 0.52, "O6": -1.01, "C7": -0.09, "C9": 0.48, "C10": 0.02, "O14": -0.97}, "work_function_eV": {"clean": 5.37, "with_it": 4.57}, "d_band_centre_of_the_bonded_atoms_when_clean_eV": -1.69, "largest_move_of_a_slab_atom_Å": 0.22, "wavenumbers_cm-1": "795i 135 149 159 196 214 218 297 321 331 346 405 439 504 509 531 583 647 779 837 865 883 933 996 1043 1088 1099 1118 1164 1230 1322 1338 1401 1414 1424 1748 2915 2970 2984 2997 3046 3074", "structure_Å": "C1 0.00 0.00 2.40; H2 -0.93 -0.24 2.92; H3 -0.37 1.10 1.56; H4 0.64 0.69 2.97; C5 0.74 -1.16 1.91; O6 2.06 -1.00 1.63; C7 0.32 -2.55 1.96; H8 -0.55 -2.82 2.59; C9 1.47 -3.54 1.91; C10 2.45 -3.54 3.07; H11 1.92 -3.89 3.98; H12 3.28 -4.23 2.87; H13 2.86 -2.54 3.26; O14 1.09 -4.83 1.61; Rh(s) -0.31 0.14 0.19; Rh(s) 2.44 -2.64 0.19; Rh(s) 2.46 0.25 0.04; Rh(s) -0.33 -2.55 -0.02; Rh(s) 2.47 -5.29 0.05; Rh(s) -0.32 -5.23 0.06"}}, "run_times": ["a search for a fragment's poses with the learned potential PET-MAD (94 atoms): 779 s on 16 vCPUs (AMD EPYC).", "a search for a step's saddles with the learned potential PET-MAD (94 atoms): 1,605 s on 16 vCPUs (Intel Xeon).", "rev-vdW-DF2 search for a saddle and its ends in our DFT code, with the learned potential PET-MAD choosing the steps, 2 runs (94 atoms): 617 to 1,677 s each on 16 vCPUs (AMD EPYC).", "rev-vdW-DF2 relaxation of a slab in our DFT code (80 atoms): 67 s on 16 vCPUs (Intel Xeon).", "rev-vdW-DF2 single point on a slab in our DFT code, with a search for lower electronic states, 3 runs (80 to 94 atoms): 36 to 509 s each on 16 vCPUs (AMD EPYC).", "r²SCAN+rVV10 single point on a slab in our DFT code, with a search for lower electronic states, 2 runs (80 to 94 atoms): 157 to 734 s each on 16 vCPUs (AMD EPYC, Intel Xeon).", "optB88-vdW single point on a slab in our DFT code, with a search for lower electronic states, 2 runs (80 to 94 atoms): 129 to 351 s each on 16 vCPUs (Intel Xeon).", "RPBE single point on a slab in our DFT code, with a search for lower electronic states, 2 runs (80 to 94 atoms): 133 to 153 s each on 16 vCPUs (Intel Xeon).", "searches for saddles and their ends with a learned potential, and not DFT (94 atoms): 18 s on one shared H100.", "rev-vdW-DF2 force constants of an adsorbate by finite differences in our DFT code, 3 runs (94 atoms): 636 to 1,387 s each on 16 vCPUs (Intel Xeon)."]}